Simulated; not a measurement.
{"formula": "LaMg2PtAu", "space_group": "I4mm", "property": "optical response and colour of a metal", "method": {"name": "r²SCAN", "program": "dft", "known_error": "In our tests on 21 metals, its reflectance near 633 nm missed the measured one by 4 percentage points in the median, but by 19 to 28 in copper, TiN and AuAl₂, and in an earlier test by 38 in VN."}, "notes": ["The spectrum is that of independent particles, without local fields or spin–orbit coupling. The free electrons' damping isn't calculated, but taken as 0.1 eV. The transitions between bands are smeared by 0.1 eV, and their lifetimes, which would smooth peaks and dips, are left out.", "A reflectance is a flat surface's at normal incidence, and the colour is that of its mirror reflection in daylight. They and ε are means over polarisations. The film is free-standing and has that mean ε, and the sunlight is AM1.5G. The sphere is far smaller than the wavelength, and a value for a range is a mean over photon energy. The dip is the lowest clear local minimum from 390 to 750 nm, and its place is only rough.", "r²SCAN puts the filled d bands of Au too high, so any transitions from them begin too low, in a true metal by some tenths of an eV. r²SCAN misplaces the f levels of La, so the transitions from or to them are unreliable.", "The lowest plasmon is taken as the first energy at which ε₁ rises through zero with an ε₂ under 2, or under 5 if that zero is sharp. The strongest peak of energy loss can lie far higher. Over 8 eV ε₁ often grazes zero, so the plasmon can be many eV wide, and another zero could have counted. Its energy hasn't been tested against measurement."], "structure": {"cell": {"a": 4.158, "c": 12.729}, "sites": [["La", "2a", 0, 0, 0], ["Mg", "4b", 0, 0.5, 0.2374], ["Pt", "2a", 0, 0, 0.6004], ["Au", "2a", 0, 0, 0.38]], "relaxed_in": "r²SCAN", "starting_structure": "a calculated one from the Open Quantum Materials Database"}, "values": {"unscreened_plasma_energy_of_free_electrons_eV": 4.84, "least_unscreened_plasma_energy_over_polarisations_eV": 4.78, "polarisation_of_plasmon_and_onset": "none, as they are those of the mean ε", "lowest_plasmon_eV": 10.58, "interband_onset_eV": null, "reflectance_percent": {"450 nm": 46, "550 nm": 65, "633 nm": 65, "650 nm": 63}, "permittivity_at_633_nm": {"ε1": -9.9, "ε2": 15}, "dip_in_reflectance": {"wavelength_nm": 690, "reflectance_percent": 60}, "interband_ε2": {"0.5 eV": 97, "0.75 eV": 60, "1 eV": 32, "1.25 eV": 20, "1.5 eV": 13, "2 eV": 14, "3 eV": 7.7, "5 eV": 5.7}, "plasmonic_quality_−ε1/ε2_at_633_nm": 0.66, "colour_CIELAB": {"L*": 84, "a*": -3, "b*": 16, "C*": 16}, "sunlight_absorbed_by_an_opaque_piece_percent": 32, "daylight_through_a_10_nm_film_percent": 38, "width_of_hyperbolic_range_eV": 0.0, "absorption_of_a_small_sphere_in_water_um2_per_um3": {"400 to 700 nm": 28, "700 to 1350 nm": 5.2}, "mean_interband_ε2_from_800_to_2500_nm": 39}, "ground_state": {"method": "r²SCAN", "program": "dft", "energy_above_hull_meV_per_atom": 1, "magnetic_order": "none"}, "notes_on_the_results": {"notes": ["The free electrons' plasma energy is 4.84 eV (4.8 across c and 5.0 along c). With the transitions between bands, the lowest plasmon lies at 10.58 eV, where the mean ε₁ rises through zero and ε₂, with the free electrons' part, is 1.3.", "The mean ε₂ of the transitions between bands is already over 1 at 0.3 eV, the lowest energy that is looked at, so no onset is given. A clear window, in which it stays under 1 just above the plasmon, is looked for only where the plasmon lies under 5 eV.", "At 633 nm, depending on the polarisation, it reflects 63% across c and 69% along c, a contrast of 7 points by the unrounded values.", "The absorption of a small sphere of it in water has no strong, clear peak between 0.5 and 5 eV, but rises to 85 μm² per μm³ by 5 eV. The sphere's plasmon needs ε₁ near −3.5 and a small ε₂.", "From 4.15 eV to 4.21 eV, ε₁ is negative for one polarisation and positive for another. But to count as hyperbolic it has to be larger in size than ε₂ in both, and no such range is 0.05 eV wide. Within that stretch it comes nearest at 4.20 eV, where ε is 0.04 + 7.0i across c and −1.9 + 8.0i along c."]}, "run_times": {"this_property": ["r²SCAN single point with independent-particle optics (5 atoms, 576 k-points, 86 bands, k·p interpolation between the k-points): 56 s on 4 vCPUs (AMD EPYC)."]}}